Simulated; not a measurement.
{"formula": "CeOs4P12", "space_group": "Im-3", "property": "relaxed structure and ground state", "method": {"name": "PBE+D3", "program": "dft", "in_general": "The crystal is relaxed with density functional theory in a plane-wave PAW code, using PBE+D3, with spin. That is PBE, a GGA functional, with the D3(BJ) correction for dispersion forces. DFT starts from a learned potential's guess (PET-MAD or PET-OMat) where that lies near the starting structure, and from the starting structure too where the guess goes far. A few collinear magnetic orders are tried wherever a moment survives, and the relaxation keeps the starting symmetry unless such an order lowers it. All this is at 0 K, for perfectly ordered crystals, without zero-point energy, spin–orbit coupling or a Hubbard U."}, "notes": ["Ce's 4f electrons are in the valence. Functionals often place such levels poorly, and we haven't tested PBE+D3 on them."], "structure": {"cell": {"a": 8.04}, "sites": [["Ce", "2a", 0, 0, 0], ["Os", "8c", 0.25, 0.25, 0.25], ["P", "24g", 0, 0.1432, 0.3557]], "relaxed_in": "PBE+D3", "starting_structure": "a calculated one from the Materials Project", "before_relaxation": {"space_group": "Im-3", "cell": {"a": 8.084}, "sites": [["Ce", "2a", 0, 0, 0], ["Os", "8c", 0.25, 0.25, 0.25], ["P", "24g", 0, 0.143, 0.3555]]}}, "values": {"volume_Å3_per_atom": 15.29, "density_g_per_cm3": 8.13, "formation_energy_eV_per_atom": -0.721, "band_gap_eV": 0.24, "least_direct_gap_eV": 0.24, "magnetic_order": "none"}, "notes_on_the_results": {"notes": ["Relaxed CeOs₄P₁₂: space group Im-3, 17 atoms in the primitive cell, 15.29 Å³ per atom, 8.13 g/cm³", "Neighbours: Ce has 12 P at 3.08 Å and 8 Os at 3.48 Å. Os has 6 P at 2.35 Å and 2 Ce at 3.48 Å [OsP₆ octahedron, angles 83 to 97°]. P has 2 P at 2.30 and 2.32 Å, 2 Os at 2.35 Å and 1 Ce at 3.08 Å.", "Formation energy: −0.721 eV per atom, from fcc Ce (space group Fm-3m), hcp Os (space group P6_3/mmc) and black P (space group Cmce; measured enthalpies usually start from red P or else from white P, which lies higher).", "Magnetism: no moments. No lower state came from starting with parallel or opposed spins.", "Band gap (PBE+D3): 0.24 eV, direct, at Γ."]}, "run_times": {"this_calculation": ["PBE+D3 single point, 7 runs: from 2 s (17 atoms, 4×4×4 k-mesh, light settings) to 21 s (17 atoms, 32 k-points, spin-polarised) on 4 vCPUs (AMD EPYC), summing to 80 s.", "PBE+D3 single point (34 atoms, 32 k-points, spin-polarised, light settings): 20 s on 16 vCPUs (AMD EPYC).", "PBE+D3 relaxation (17 atoms, 5×5×5 k-mesh, 5 steps): 19 s on 4 vCPUs (AMD EPYC).", "PBE+D3 single point with band energies, 2 runs (17 atoms, 5×5×5 k-mesh): 4 s (bands at 2 k-points) and 8 s (bands at 35 k-points) on 4 vCPUs (AMD EPYC).", "s-dftd3, D3 dispersion energies at several volumes (17 atoms): 1 s on 4 vCPUs (AMD EPYC).", "Together these used 13 vCPU-minutes."]}}